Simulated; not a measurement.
{"formula": "NaC4N3", "space_group": "P-1", "property": "band gap", "method": {"name": "HSE06, without phonons or spin–orbit coupling, but for the values that name the coupling", "program": "dft", "known_error": "In our tests on crystals other than halides to which it gave 4 to 6 eV, HSE06 missed 14 measured band gaps by 0.4 eV on average, nearly always too narrow, and 28 edges of absorption by as much, either way."}, "notes": ["HSE06's band edges were sought on its k-mesh, at points where the ground state's bands lie at or near their edges, and where its own levels pointed to a narrower gap. So a place that symmetry doesn't fix is usually taken from those bands, and is only rough.", "Coordinates of k are in the reciprocal axes of the conventional cell."], "structure": {"cell": {"a": 3.693, "b": 7.672, "c": 9.248, "alpha": 73.89, "beta": 90, "gamma": 80.22}, "sites": [["Na", "2i", 0.1792, 0.1517, 0.3409], ["C", "2i", 0.2345, 0.2299, 0.9494], ["C", "2i", 0.2516, 0.1825, 0.7003], ["C", "2i", 0.2871, 0.2926, 0.7945], ["C", "2i", 0.3585, 0.4706, 0.7334], ["N", "2i", 0.1901, 0.182, 0.0774], ["N", "2i", 0.2235, 0.0913, 0.6206], ["N", "2i", 0.4161, 0.6196, 0.684]], "relaxed_in": "r²SCAN", "starting_structure": "a calculated one from the Materials Project"}, "values": {"band_gap_eV": 4.91, "gap_type": "indirect, but nearly direct", "valence_top_at": "Γ", "conduction_bottom_at": "near k = (0.06, 0.21, −0.3)", "least_direct_gap_eV": 4.94, "least_direct_gap_at": "near k = (0.03, 0.21, −0.25)", "band_gap_with_spin_orbit_eV": 4.91}, "ground_state": {"method": "r²SCAN", "program": "dft", "energy_above_hull_meV_per_atom": 304, "band_gap_eV": 3.98, "magnetic_order": "none"}, "notes_on_the_results": {"notes": ["Spin–orbit coupling doesn't change the gap in r²SCAN on this structure, and so is taken not to change HSE06's."]}, "run_times": {"this_property": ["HSE06 single point with band energies (16 atoms, 24 k-points, bands at 6 k-points): 14 s on 16 vCPUs (AMD EPYC).", "r²SCAN+SOC single point with band energies (16 atoms, 36 k-points, with a search for the band edges over many further k-points): 12 s on 16 vCPUs (AMD EPYC).", "Together these used 6.9 vCPU-minutes.", "Of these, the runs added for a study of the band edges with spin–orbit coupling (methods run: r²SCAN+SOC) used 3.2 vCPU-minutes.", "A calculation may also rest on runs that weren't added for it."]}}